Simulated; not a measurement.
{"formula": "ZnAs2", "space_group": "P2_1/c", "property": "point defect", "of": {"defect": "Si on As's site", "site": ["As", "4e", 0.3852, 0.5759, 0.7194]}, "method": {"name": "DD-RSH-CAM supercell at one k-point, with the atoms held where r²SCAN left them after a search in PBEsol, and corrected for its size", "program": "VASP 6.6.1, with our DFT code for the band gap and the permittivities, and pydefect 0.10.1 for the correction", "known_error": "Four deep acceptors' levels were 0.4 to 1.2 eV deeper than measured."}, "notes": ["Those differ slightly, which adds to the error of any difference between the runs, and can by itself fail a check.", "Only the nearest neighbours are listed, so longer bonds may be left out.", "A shallow level's depth isn't the hybrid's own, since the model takes its mass and permittivity from the study in r²SCAN."], "caution": "Some of these results are doubtful; see the notes after them.", "values": {"host_band_gap_eV": 0.93, "stable_charges": [0, -1], "transition_levels": [{"charges": "0/-1", "above_valence_band_eV": 0.03, "below_conduction_band_eV": 0.9, "kind": "shallow acceptor"}]}, "structure": {"cell": {"a": 9.274, "b": 7.69, "c": 8.015, "beta": 102.48}, "sites": [["Zn", "4e", 0.0817, 0.2493, 0.3946], ["Zn", "4e", 0.3888, 0.6002, 0.2232], ["As", "4e", 0.067, 0.7442, 0.8924], ["As", "4e", 0.2377, 0.5127, 0.4329], ["As", "4e", 0.2434, 0.5082, 0.9364], ["As", "4e", 0.3852, 0.5759, 0.7194]], "relaxed_in": "r²SCAN", "starting_structure": "a measured one from the Crystallography Open Database"}, "ground_state": {"method": "r²SCAN", "program": "our DFT code", "energy_above_hull_meV_per_atom": 0, "magnetic_order": "none"}, "notes_on_the_results": {"notes": ["Charges from +1 to −1 were calculated, in a supercell of 48 atoms whose images lie 10.9 Å apart. There, at one mean-value k-point, away from Γ, VASP relaxed eight defect structures with PBEsol, and then, with r²SCAN, the best at each charge that the defect held. A relaxation stops, often at its first step in the second functional, once it is predicted to gain under 4 meV more in the first or 8 meV in the second, and that gain is counted. One that runs out of steps may have up to 50 meV left. The size correction (after Kumagai and Oba) uses a static permittivity of 11.2 to 12.5 by axis, from our DFT code's perturbation theory with r²SCAN. That functional gives this crystal a direct gap of only 0.52 eV, so the permittivity is a rough one, from a coarse k-mesh that avoids the points of high symmetry. Of three sites it is on the one that is lowest at a charge of −1, by 0.05 and 0.19 eV in PBEsol. Its other charges were started only there, and on another site its levels may differ. Of the four sites that As has, only three were calculated.", "VASP then ran DD-RSH-CAM on two of the defect's structures and on the perfect cell, with the atoms held. Those are the states that were stable in r²SCAN or might become so, and the hybrid hasn't tested any other charge. The valence-band top is the perfect cell's highest level, moved by r²SCAN's step from its k-point to the true top, and the gap of 0.9 eV is DD-RSH-CAM's by our DFT code. DD-RSH-CAM's share of exact exchange falls from 100% at short range to 9% at long range, which is the inverse of the crystal's electronic permittivity, and is half way between at 0.4 Å.", "As the Fermi level rises through the gap, the defect's charge goes from 0 to −1. (0/−1) is shallow: no deeper state of its hole was found, and a hydrogen-like model with a calculated band mass of 0.3 free-electron masses binds it by roughly 0.03 eV. No positive state was found to be stable in the gap.", "Counting from the valence-band top, the study from r²SCAN's energies, in HSE06's gap of 0.9 eV, has (0/−1) shallow, about 0.03 eV from the valence-band top by a hydrogen-like model.", "At a charge of −1, it has 2 Zn at 2.36 to 2.39 Å and 2 As at 2.39 Å, where As had 2 Zn at 2.45 to 2.49 Å and 2 As at 2.45 Å.", "In DD-RSH-CAM some of the charge is in a band at a charge of 0, so that state is left out.", "These further numbers aren't settled. A state at a charge of 0 isn't counted, since some of the charge is in a band. If it is counted, then by DD-RSH-CAM's own states, at 0 and −1, (0/−1) lies 0.27 eV above the valence-band top. The energy of so spread a hole depends on the cell. At its one k-point, the perfect crystal's highest filled level lies 0.18 eV below the valence-band top, and the hole gains up to 0.16 eV by exchange with itself.", "The remaining notes are on the crystal's structure and ground state.", "At its size, the gap in r²SCAN is typically 20 to 40% too narrow, by our tests, and can be under half the real one."]}, "run_times": {"this_property": ["Our DFT code, r²SCAN DFPT permittivity and Born charges with their ground state (24 atoms, 72 k-points, further k-points of its own for the field's response): 11 min on 16 vCPUs (AMD EPYC).", "Our DFT code, RPA@r²SCAN dielectric matrix at one q-point with its ground state (24 atoms, 1 k-point, 2,328 empty bands, 100 eV screening cutoff): 48 s on 16 vCPUs (AMD EPYC).", "Our DFT code, DD-RSH-CAM single point (24 atoms, 30 k-points): 3.9 min on 32 vCPUs (AMD EPYC).", "Our DFT code, DD-RSH-CAM's screened stand-in single point with band energies (24 atoms, 30 k-points, bands at 2 k-points): 5.0 min on 32 vCPUs (AMD EPYC).", "Our DFT code, r²SCAN single point (24 atoms, 3×3×3 k-mesh): 22 s on 4 vCPUs (AMD EPYC).", "Our DFT code, HSE06 single point with band energies (24 atoms, 30 k-points, bands at 2 k-points): 3.9 min on 32 vCPUs (AMD EPYC).", "Our DFT code, r²SCAN single point with band energies (24 atoms, 36 k-points, bands at 4 k-points): 10 s on 16 vCPUs (AMD EPYC).", "Our DFT code, r²SCAN DFPT permittivity and Born charges with their ground state (24 atoms, 18 k-points): 9.9 min on 16 vCPUs (AMD EPYC).", "Our DFT code, r²SCAN DFPT Γ-point phonons with their ground state (24 atoms, 18 k-points): 60 min on 16 vCPUs (AMD EPYC).", "pydefect, finite-size charge corrections, 8 runs: 2 to 3 s each on 4 vCPUs (AMD EPYC), summing to 17 s.", "Its runs, timed or not, include those on the perfect crystal, and the semilocal search for the defect's structures."]}}